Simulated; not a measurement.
{"formula": "AgIn(BF4)2", "space_group": "P-3", "property": "lattice thermal conductivity", "of": {"temperature_K": 300}, "method": {"name": "harmonic phonons by finite displacements in r²SCAN", "program": "Our DFT code for the forces and phonopy 4.13 for the interpolation, with our own scripts for the force constants and sums", "known_error": "In our tests of r²SCAN, 11 of 136 crystals with a measured structure had an imaginary mode, and in 7 crystals whose lowest mode was at 20i to 73i cm⁻¹, VASP's lay within 9 cm⁻¹ of it."}, "notes": ["The remaining notes are on the crystal's structure and ground state.", "r²SCAN puts Cu's and Ag's filled d levels too high, so such a compound's gap is typically 1 to 2 eV too narrow, and can close."], "caution": "Some of these results are doubtful; see the notes after them.", "structure": {"cell": {"a": 5.005, "c": 8.287}, "sites": [["Ag", "1a", 0, 0, 0], ["In", "1b", 0, 0, 0.5], ["B", "2d", "1/3", "2/3", 0.2515], ["F", "2d", "1/3", "2/3", 0.422], ["F", "6g", 0.0707, 0.3995, 0.1975]], "relaxed_in": "r²SCAN", "starting_structure": "a calculated one from the Alexandria database"}, "values": {"conductivity_W_per_m_K": null}, "ground_state": {"method": "r²SCAN", "program": "our DFT code", "energy_above_hull_meV_per_atom": 48, "magnetic_order": "none"}, "notes_on_the_results": {"notes": ["No conductivity was calculated, since the Boltzmann equation needs every phonon to be real.", "There are imaginary modes at 2 of the 4 wavevectors that were calculated. The lowest calculated mode is 25i cm⁻¹ at Γ. It has 81% of its kinetic energy on F and 16% on Ag. F moves furthest. So the crystal would distort at 0 K, unless zero-point motion prevents it. Heat can make such a structure stable, which harmonic phonons can't show."]}, "run_times": {"this_property": ["Our DFT code, r²SCAN single point, 15 runs (12 atoms, 72 k-points): 9 to 18 s each on 4 vCPUs, summing to 3.4 min.", "Our DFT code, r²SCAN single point, 45 runs (24 atoms, 36 k-points): 5 to 35 s each on 16 vCPUs, summing to 8.8 min.", "Our DFT code, r²SCAN DFPT permittivity and Born charges with their ground state (12 atoms, 75 k-points, further k-points of its own for the field's response): 10 s on 16 vCPUs (AMD EPYC).", "phonopy, phonon spectrum and thermal properties from given force constants (12 atoms): 5 s on 4 vCPUs (AMD EPYC).", "phonopy, phonon density of states from given force constants (12 atoms): 4 s on 4 vCPUs (AMD EPYC).", "Together these used 2.6 vCPU-hours."]}}